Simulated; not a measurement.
{"formula": "Au2Al", "space_group": "Cmc2_1", "property": "optical response and colour of a metal", "method": {"name": "r²SCAN", "program": "dft", "known_error": "In our tests on 21 metals, its reflectance near 633 nm missed the measured one by 4 percentage points in the median, but by 19 to 28 in copper, TiN and AuAl₂, and in an earlier test by 38 in VN."}, "notes": ["The spectrum is that of independent particles, without local fields or spin–orbit coupling. The free electrons' damping isn't calculated, but taken as 0.1 eV. The transitions between bands are smeared by 0.1 eV, and their lifetimes, which would smooth peaks and dips, are left out.", "A reflectance is a flat surface's at normal incidence, and the colour is that of its mirror reflection in daylight. They and ε are means over polarisations. The film is free-standing and has that mean ε, and the sunlight is AM1.5G. The sphere is far smaller than the wavelength, and a value for a range is a mean over photon energy.", "r²SCAN puts the filled d bands of Au too high, so any transitions from them begin too low, in a true metal by some tenths of an eV.", "The lowest plasmon is taken as the first energy at which ε₁ rises through zero with an ε₂ under 2, or under 5 if that zero is sharp."], "values": {"unscreened_plasma_energy_of_free_electrons_eV": 3.82, "least_unscreened_plasma_energy_over_polarisations_eV": 3.5, "polarisation_of_plasmon_and_onset": "along a", "lowest_plasmon_eV": null, "interband_onset_eV": null, "reflectance_percent": {"450 nm": 72, "550 nm": 74, "633 nm": 73, "650 nm": 72}, "permittivity_at_633_nm": {"ε1": -19, "ε2": 36}, "interband_ε2": {"0.5 eV": 66, "0.75 eV": 62, "1 eV": 57, "1.25 eV": 66, "1.5 eV": 55, "2 eV": 34, "3 eV": 10, "5 eV": 4.5}, "plasmonic_quality_−ε1/ε2_at_633_nm": 0.52, "colour_CIELAB": {"L*": 89, "a*": -1, "b*": 1, "C*": 1}, "sunlight_absorbed_by_an_opaque_piece_percent": 29, "daylight_through_a_10_nm_film_percent": 13, "width_of_hyperbolic_range_eV": 0.0, "absorption_of_a_small_sphere_in_water_um2_per_um3": {"400 to 700 nm": 11, "700 to 1350 nm": 2.4}, "mean_interband_ε2_from_800_to_2500_nm": 61}, "structure": {"cell": {"a": 3.305, "b": 17.685, "c": 6.892}, "sites": [["Au", "4a", 0, 0.0352, 0], ["Au", "4a", 0, 0.1781, 0.3991], ["Au", "4a", 0, 0.3287, 0.5469], ["Au", "4a", 0, 0.4108, 0.1734], ["Al", "4a", 0, 0.2088, 0.7705], ["Al", "4a", 0, 0.4412, 0.8028]], "relaxed_in": "r²SCAN", "starting_structure": "a calculated one from the Alexandria database"}, "ground_state": {"method": "r²SCAN", "program": "dft", "energy_above_hull_meV_per_atom": 4, "magnetic_order": "none"}, "notes_on_the_results": {"notes": ["The free electrons' plasma energy is 3.82 eV (4.2 along a, 3.7 along b and 3.5 along c). The plasmon is given for light polarised along a, where the crystal conducts best. That polarisation's ε₁ first rises through zero at 1.12 eV, but with an ε₂ of 57 that is too damped to count as a plasmon. That polarisation has no plasmon up to 20 eV.", "For light polarised along a, the ε₂ of the transitions between bands is already over 1 at 0.3 eV, the lowest energy that is looked at, so no onset is given.", "At 633 nm, depending on the polarisation, it reflects 74% along a, 73% along b and 72% along c, a contrast of 2 points.", "The absorption of a small sphere of it in water has no strong, clear peak between 0.5 and 5 eV, but rises to 99 μm² per μm³ by 5 eV. The sphere's plasmon needs ε₁ near −3.5 and a small ε₂.", "From 6.24 eV to 7.85 eV, ε₁ is negative for one polarisation and positive for another, and that is the widest of several such stretches. But to count as hyperbolic it has to be larger in size than ε₂ in both, and no such range is 0.05 eV wide. Within that stretch it comes nearest at 6.66 eV, where ε is 0.27 + 3.8i along a, −0.30 + 4.4i along b and 0.09 + 4.4i along c."]}, "run_times": {"this_property": ["r²SCAN single point with independent-particle optics (12 atoms, 320 k-points, 160-point k-mesh for the optics, 143 bands, k·p interpolation between the k-points): 3.1 min on 4 vCPUs (Intel Xeon)."]}}